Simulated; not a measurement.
{"formula": "Ba3P3O10Cl", "space_group": "Pca2_1", "property": "the gap and the moments in a hybrid functional", "method": {"name": "a hybrid functional, starting from the crystal as relaxed in r²SCAN", "program": "dft", "settings": {"hybrid": "r2SCAN0"}, "run_in": "r²SCAN0", "as_run": ["The DFT code calculated the crystal as relaxed in r²SCAN, with no atom moved, in r²SCAN0, which has 25% exact exchange at every range, with the rest of exchange and correlation from r²SCAN."], "in_general": "Bands and any moments are made self-consistent in the hybrid from the ground state's magnetic order, with atoms held and without spin–orbit coupling. The less a crystal screens, the more exact exchange it needs. In our tests against 125 nonmagnetic solids' measured gaps, HSE06 was mostly nearer where PBE0 gave under 5 eV, which averaged 0.5 too wide. PBE0 was nearer above. Beyond 6.5 eV both fell short. The DFT code gives the levels and the moments, and our own scripts find the band edges among them."}, "notes": ["The DFT code calculated the crystal as relaxed in r²SCAN, with no atom moved, in r²SCAN0, which has 25% exact exchange at every range, with the rest of exchange and correlation from r²SCAN."], "values": {"band_gap_by_r²SCAN0_in_eV": 8.12}, "structure": {"cell": {"a": 14.265, "b": 5.607, "c": 14.203}, "sites": [["Ba", "4a", 0.0582, 0.0126, 0], ["Ba", "4a", 0.1838, 0.5013, 0.4265], ["Ba", "4a", 0.2027, 0.9981, 0.7127], ["P", "4a", 0.0327, 0.4997, 0.6537], ["P", "4a", 0.0833, 0.5132, 0.8605], ["P", "4a", 0.1789, 0.4904, 0.1306], ["O", "4a", 0.0085, 0.5159, 0.9361], ["O", "4a", 0.0243, 0.5377, 0.7637], ["O", "4a", 0.0484, 0.2415, 0.6315], ["O", "4a", 0.0686, 0.4099, 0.1247], ["O", "4a", 0.0988, 0.6769, 0.6103], ["O", "4a", 0.1381, 0.2809, 0.8577], ["O", "4a", 0.1469, 0.731, 0.8652], ["O", "4a", 0.1864, 0.7347, 0.0854], ["O", "4a", 0.2096, 0.4855, 0.2322], ["O", "4a", 0.2219, 0.2904, 0.072], ["Cl", "4a", 0.1204, 0.9979, 0.3605]], "relaxed_in": "r²SCAN", "starting_structure": "a measured one from the Crystallography Open Database"}, "notes_on_the_results": {"notes": ["Band gap (r²SCAN0): 8.12 eV, direct, at Γ. r²SCAN's own gap is 6.02 eV, and direct."]}, "run_times": {"this_calculation": ["r²SCAN0 single point with band energies (68 atoms, 4 k-points, bands at 6 k-points): 98 s on 32 vCPUs (AMD EPYC)."]}}